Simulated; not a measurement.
{"material": "Pnma SrZrO₃(101) on P6₃/mmc Ru(10-10)", "what": "A dielectric film's permittivity, and the inverse capacitance of its ideal interface, calculated in r²SCAN+rVV10", "check_against_measurements": "The interface capacitance from this method failed its check against measurements, so it is only an ideal, abrupt interface's and shouldn't be taken for a real device's. On six measured capacitors it did worse than guessing, being about 60 m²/F too low for two of amorphous Al₂O₃, for which sapphire stood in, and from 7 too low to 9 too high for the others. The permittivities were far better than guessing, but also missed the bars that were set beforehand: the static one through a few crystals with soft modes, and the electronic one narrowly.", "cell": {"method": "Both lattices are from r²SCAN+rVV10 in VASP, and the electrode is strained to fit the film. This is the pair's smallest fit, whose faces needn't be those that would grow. The learned potential PET-MAD, with D3's dispersion, relaxed 32 placings and chose the endings and how the two lie. r²SCAN+rVV10 in our DFT code then relaxed the stack to 0.01 eV/Å, within any symmetry that it nearly had, and with the electrode's last 3 Å held where that potential left it. The DFT runs have no spin. It wasn't searched for unstable modes, and nothing tests whether the two would react.", "film": {"bulk_lattice_lengths_A": [5.826, 8.203, 5.782], "atoms": 120, "thickness_between_outer_atoms_A": 22.8, "plane_at_the_interface_before_relaxing": "4 Zr and 4 O"}, "electrode": {"bulk_lattice_lengths_A": [2.699, 2.699, 4.267], "atoms": 60, "thickness_between_outer_atoms_A": 10.3, "plane_at_the_interface_before_relaxing": "6 Ru", "strain_in_the_plane": "+1.3% and −3.8%"}, "shortest_distance_across": "2.10 Å, from the electrode's Ru to the film's O"}, "definitions": "The permittivity is along the film's normal. For a film of thickness t, 1/C per area is t/(ε ε₀) plus this one interface's inverse capacitance, and a capacitor's other interface adds its own. t counts from where the film would begin if all its atoms had the density of its middle, and each Å by which that plane is moved into the film adds 11.29/ε m²/F. A negative value only means that the film acts thinner than t. The added oxide thickness is the same quantity in Å of SiO₂. The electrode's imperfect screening is included. A small part of that, the Fermi level's rise within its bands, was worked out from its levels outside the program. Here t counts from 0.59 Å above the electrode's highest atom. Our DFT code's own output counts t from the input's dielectric_boundary, midway between the two sides, and lacks that small part, so it prints another value.", "with_relaxed_ions": {"method": "r²SCAN+rVV10, on 3×3 k-points with 0.15 eV of Gaussian smearing. A charged sheet over the film draws in 3×10¹² electrons per cm², and the values come from a straight line through the potential's change in the film. The ions relax in its field, at 0 K, with the film free along its normal and in shear but clamped in its plane. Constant forces cancel those that the first relaxation left.", "program": "Our DFT code (PAW, 500 eV)", "known_error": "The permittivity was a median of 4% from measurements at room temperature, on 39 crystals, but four of the five measured above 30 came out 18 to 110% too high. The inverse capacitance failed its check, and in trials on about 40 stacks a thicker film, a tighter relaxation or an electrode's finer k-mesh moved it by up to 0.8 m²/F, but for one that then fell into another structure.", "warnings": ["Some of these results are doubtful; see the notes after them."], "errors_from_the_lines_bend_and_any_leak_alone": {"permittivity": 1.0, "inverse_capacitance_m2_per_F": 0.1}, "static_permittivity": 32.4, "inverse_interface_capacitance_m2_per_F": 0.0, "added_oxide_thickness_A": 0.0, "notes_on_the_results": {"warnings": ["The gate stack's results may be inaccurate because the permittivity varies by 3.0% near the middle of the film. Use a thicker film of one material.", "So high a permittivity rests on a soft mode, and is very sensitive to the lattice and the temperature."]}}, "with_frozen_ions": {"method": "r²SCAN+rVV10, on 3×3 k-points with 0.15 eV of Gaussian smearing. A charged sheet over the film draws in 3×10¹² electrons per cm², and the values come from a straight line through the potential's change in the film. The ions are frozen.", "program": "Our DFT code (PAW, 500 eV)", "known_error": "The permittivity was 5% too high on average, against 36 measured crystals. This inverse capacitance wasn't compared with measurements. A k-mesh twice as fine moved it by up to 0.3 m²/F on ten electrodes. VASP repeated it within 0.5 on five of the six stacks that had a value in both codes.", "errors_from_the_lines_bend_and_any_leak_alone": {"permittivity": 0.01, "inverse_capacitance_m2_per_F": 0.09}, "electronic_permittivity": 4.28, "inverse_interface_capacitance_m2_per_F": -2.3, "added_oxide_thickness_A": -0.8}, "bulk_crystal": {"method": "The dielectric response of the film's bulk crystal in r²SCAN+rVV10, along the film's normal, at 0 K and in a fixed cell", "program": "our DFT code", "known_error": "Against measurements, the electronic value was 5% too high on average (41 crystals). The static one was a median of 5% off (43), but up to 60% too high where a mode is soft, and over three times too high in rutile.", "pressure_at_this_lattice_GPa": -0.5, "static_permittivity": 32.9, "electronic_permittivity": 4.27}, "structure": {"about": "As relaxed above. The first 120 atoms are the film's.", "cell_in_the_plane_A": [[8.203, 0.0], [0.0, 8.208]], "symbols": "Sr Sr O O O O Sr Sr O O O O Zr Zr Zr Zr O O O O Sr Sr O O O O Sr Sr O O O O Zr Zr Zr Zr O O O O Sr Sr O O O O Sr Sr O O O O Zr Zr Zr Zr O O O O Sr Sr O O O O Sr Sr O O O O Zr Zr Zr Zr O O O O Sr Sr O O O O Sr Sr O O O O Zr Zr Zr Zr O O O O Sr Sr O O O O Sr Sr O O O O Zr Zr Zr Zr O O O O Ru Ru Ru Ru Ru Ru Ru Ru Ru Ru Ru Ru Ru Ru Ru Ru Ru Ru Ru Ru Ru Ru Ru Ru Ru Ru Ru Ru Ru Ru Ru Ru Ru Ru Ru Ru Ru Ru Ru Ru Ru Ru Ru Ru Ru Ru Ru Ru Ru Ru Ru Ru Ru Ru Ru Ru Ru Ru Ru Ru", "positions_A": "2.05 1.99 40.55; 2.05 5.65 40.59; 4.46 8.21 40.63; 7.84 0.00 40.63; 3.73 3.76 40.66; 0.37 3.76 40.66; 6.15 6.33 40.46; 6.15 1.89 40.41; 6.15 4.27 39.05; 3.70 6.01 38.83; 0.40 6.01 38.83; 2.05 0.31 38.79; 8.18 3.96 38.65; 0.02 8.06 38.63; 4.09 8.06 38.63; 4.13 3.96 38.65; 6.15 7.63 38.35; 4.50 1.91 38.40; 7.80 1.91 38.40; 2.05 3.64 38.32; 2.05 5.93 36.69; 2.05 1.78 36.61; 4.42 4.23 36.57; 7.88 4.23 36.57; 3.78 7.81 36.54; 0.33 7.81 36.54; 6.15 2.05 36.44; 6.15 6.11 36.38; 6.15 0.10 34.87; 3.78 1.92 34.78; 0.32 1.92 34.78; 2.05 4.35 34.75; 0.00 8.08 34.50; 0.00 3.98 34.51; 4.10 3.98 34.51; 4.10 8.08 34.50; 6.15 3.59 34.28; 4.43 6.03 34.22; 7.88 6.03 34.22; 2.05 7.85 34.11; 2.05 1.84 32.59; 2.05 5.88 32.55; 4.43 0.18 32.45; 7.88 0.18 32.45; 3.77 3.70 32.46; 0.33 3.70 32.46; 6.15 6.20 32.35; 6.15 2.03 32.31; 6.15 4.23 30.80; 3.78 6.06 30.70; 0.32 6.06 30.70; 2.05 0.28 30.63; 0.00 4.01 30.41; 0.00 8.11 30.40; 4.10 8.11 30.40; 4.10 4.01 30.41; 6.15 7.73 30.16; 4.42 1.96 30.11; 7.88 1.96 30.11; 2.05 3.78 30.03; 2.05 5.97 28.51; 2.05 1.82 28.45; 4.43 4.32 28.36; 7.88 4.32 28.36; 3.78 7.83 28.35; 0.33 7.83 28.35; 6.15 2.12 28.26; 6.15 6.17 28.19; 6.15 0.16 26.67; 3.78 1.98 26.60; 0.33 1.98 26.60; 2.05 4.41 26.53; 0.00 8.14 26.30; 0.00 4.03 26.31; 4.10 4.03 26.31; 4.10 8.14 26.30; 6.15 3.65 26.08; 4.43 6.09 26.01; 7.88 6.09 26.01; 2.05 7.91 25.91; 2.05 1.91 24.39; 2.05 5.94 24.36; 4.43 0.24 24.25; 7.88 0.24 24.25; 3.80 3.75 24.26; 0.30 3.75 24.26; 6.15 6.25 24.15; 6.15 2.09 24.10; 6.15 4.31 22.50; 3.80 6.12 22.54; 0.30 6.12 22.54; 2.05 0.33 22.40; 0.01 4.07 22.21; 8.21 8.15 22.20; 4.10 8.15 22.20; 4.10 4.07 22.21; 6.15 7.84 21.96; 4.40 2.02 21.94; 7.91 2.02 21.94; 2.05 3.85 21.90; 2.05 6.00 20.24; 2.05 1.92 20.32; 4.26 4.44 20.16; 8.04 4.44 20.16; 3.85 7.82 20.13; 0.26 7.82 20.13; 6.15 2.06 20.11; 6.15 6.16 20.05; 6.15 0.40 18.26; 3.88 2.00 18.68; 0.22 2.00 18.68; 2.05 4.29 18.20; 8.20 0.03 18.10; 8.17 4.01 18.12; 4.13 4.01 18.12; 4.11 0.03 18.10; 6.15 3.58 18.15; 4.74 6.13 17.95; 7.56 6.13 17.95; 2.05 7.70 17.83; 0.00 4.92 6.00; 2.05 3.55 6.70; 0.00 3.55 8.24; 2.05 2.18 9.03; 0.00 4.91 10.61; 2.05 3.55 11.39; 0.00 3.55 13.01; 2.05 2.19 13.77; 8.19 4.94 15.24; 2.05 3.63 16.08; 4.10 4.92 6.00; 6.15 3.55 6.70; 4.10 3.55 8.24; 6.15 2.18 9.03; 4.10 4.91 10.61; 6.15 3.55 11.40; 4.10 3.55 13.01; 6.15 2.16 13.79; 4.12 4.94 15.24; 6.15 3.51 16.05; 0.00 7.65 6.00; 2.05 6.29 6.70; 0.00 6.28 8.24; 2.05 4.91 9.03; 0.00 7.65 10.61; 2.05 6.29 11.38; -0.01 6.28 12.95; 2.05 4.91 13.77; 8.16 7.61 15.23; 2.05 6.35 16.03; 4.10 7.65 6.00; 6.15 6.29 6.70; 4.10 6.28 8.24; 6.15 4.91 9.03; 4.10 7.65 10.61; 6.15 6.28 11.36; 4.11 6.28 12.95; 6.15 4.92 13.75; 4.15 7.61 15.23; 6.15 6.22 16.28; 0.00 2.18 6.00; 2.05 0.81 6.70; 0.00 0.81 8.24; 2.05 7.65 9.03; 0.00 2.18 10.61; 2.05 0.81 11.39; 0.00 0.82 12.99; 2.05 7.65 13.77; 0.02 2.17 15.32; 2.05 0.75 16.02; 4.10 2.18 6.00; 6.15 0.81 6.70; 4.10 0.81 8.24; 6.15 7.66 9.03; 4.10 2.18 10.61; 6.15 0.81 11.40; 4.10 0.82 12.99; 6.15 7.65 13.73; 4.08 2.17 15.32; 6.15 0.80 16.08"}, "run_times": ["structure search with the learned potential PET-MAD and D3 (180 atoms): 418 s on 16 vCPUs (AMD EPYC).", "r²SCAN+rVV10 relaxation of the stack in our DFT code (180 atoms): 3,304 s on 16 vCPUs (Intel Xeon).", "r²SCAN+rVV10 gating of the stack with frozen ions in our DFT code (180 atoms): 537 s on 32 vCPUs (AMD EPYC).", "r²SCAN+rVV10 gating of the stack with relaxed ions in our DFT code (180 atoms): 5,844 s on 60 vCPUs (Intel Xeon).", "r²SCAN+rVV10 dielectric response of the bulk crystal in our DFT code (20 atoms): 129 s on 16 vCPUs (AMD EPYC)."]}